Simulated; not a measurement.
{"formula": "K2RhF8", "space_group": "C2/m", "property": "refractive index and optical absorption", "method": {"name": "r²SCAN by independent particles, moved to HSE06's gap, without excitons, local fields, phonons or spin–orbit coupling", "program": "dft", "known_error": "We have no test on magnets, and in our tests on 54 other crystals with direct gaps over 1.2 eV, it missed the refractive index measured below the gap by 3% on average."}, "notes": ["The onsets share the error of HSE06's gap. In our one test on a magnet of a 4d or 5d metal HSE06's gap was about 2 eV wider than the measured one, and in 44 magnetic insulators of 3d metals it missed by 0.7 eV on average.", "The remaining notes are on the crystal's structure and ground state.", "r²SCAN can choose the wrong magnetic order, or give one to a crystal that really has none."], "caution": "Some of these results are doubtful; see the notes after them.", "values": {"refractive_index_at_long_wavelengths": 1.59, "electronic_permittivity": 2.54, "refractive_index_at_589_nm": 1.65, "refractive_index_at_589_nm_by_polarisation": {"along b": 1.58, "at 12° from a": 1.65, "at 37° from c": 1.73}, "birefringence_at_long_wavelengths": 0.133, "birefringence_at_589_nm": 0.156, "abbe_number": null, "onset_of_direct_absorption_at_1_per_μm_eV": 2.42, "onset_above_band_gap_eV": 0.26, "onset_of_direct_absorption_at_10_per_μm_eV": 4.36, "direct_absorption_at_589_nm_per_μm": 0, "efficiency_of_an_ideal_solar_cell_0.5_μm_thick_by_direct_absorption_percent": 5.6}, "structure": {"cell": {"a": 10.997, "b": 7.95, "c": 4.905, "beta": 114.46}, "sites": [["K", "4i", 0.3309, 0, 0.693], ["Rh", "2a", 0, 0, 0], ["F", "4i", 0.1022, 0, 0.7852], ["F", "4i", 0.4291, 0, 0.2936], ["F", "8j", 0.114, 0.1657, 0.2529]], "relaxed_in": "r²SCAN", "starting_structure": "a calculated one from the Alexandria database"}, "ground_state": {"method": "r²SCAN", "program": "dft", "energy_above_hull_meV_per_atom": 31, "magnetic_order": "antiferromagnetic", "kind_of_order_is_decided_in_this_method": false}, "notes_on_the_results": {"notes": ["Every transition is moved up by 1.64 eV, which makes the least direct gap 2.16 eV, as in HSE06. That is also its band gap.", "The transition across r²SCAN's least direct gap is forbidden or nearly so: its Kane energy 2|p|²/m is under 0.01 eV. No transition at that point up to 3.0 eV higher has a mean Kane energy of 1 eV.", "Some polarisation reaches 1 per μm at 2.40 eV, and each has done so by 2.90 eV. But they don't all reach it at once until 3.22 eV.", "Up to 9 eV, the mean ε₂, smoothed by 0.1 eV, has 7 peaks, of which the lowest in energy and the most prominent are 0.51 at 3.3 eV, 4.1 at 5.2 eV, 3.7 at 7.7 eV and 5.5 at 8.9 eV.", "The mean index rises by 0.0452 from 656 to 486 nm, for an Abbe number of 14.5, which doesn't count, since the crystal absorbs at or near those wavelengths.", "The mean indices, the absorption, its onsets and the efficiency are from n and k averaged over the three principal polarisations, whose permittivities are the eigenvalues of the complex tensor. The electronic permittivity is the mean of those eigenvalues in the static limit, and so needn't be the mean index squared.", "Sunlight (AM1.5G) offers 11.4 mA/cm² above the band gap of 2.16 eV, of which a film 500 nm thick on a mirror, with no reflection at its front, absorbs 3.3. With only the radiative loss of a perfect absorber with that gap, a film's efficiency would be 5.6%. That is as uncertain as the absorption near the edge.", "At photon energies where a polarisation has a negative ε₁ and an ε₂ under 0.05, it reflects light and hardly absorbs it, so its k counts as zero in the absorption, the onsets and the efficiency.", "The shift exceeds the gap that it corrects, so the strength of the absorption near the edge is uncertain. Where that absorption is strong, the index is uncertain too, even at long wavelengths. In a magnet one shift for all transitions is crude, and those within an ion's own shell, which colour many such crystals, are missing.", "The remaining notes are on the crystal's structure and ground state.", "Without a U, the gap in r²SCAN of a compound with moments on an open d shell can be several times too narrow.", "The ground state leaves out spin–orbit coupling, which is strong on Rh, and can change or remove the moments, and with them the order and any gap."]}, "run_times": {"this_property": ["HSE06 single point with band energies (22 atoms, 3×3×3 k-mesh, bands at 7 k-points, spin-polarised): 1.8 min on 16 vCPUs (Intel Xeon).", "r²SCAN single point with independent-particle optics (22 atoms, 112 k-points, 56-point k-mesh for the optics, 179 bands, k·p interpolation between the k-points, spin-polarised): 99 s on 16 vCPUs (Intel Xeon).", "r²SCAN single point with independent-particle optics (22 atoms, 112 k-points, 1 k-point for the optics, 40 empty bands, spin-polarised): 30 s on 16 vCPUs (AMD EPYC).", "Together these used 63 vCPU-minutes."]}}